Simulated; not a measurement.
{"formula": "La2PtSn2", "space_group": "C2/m", "property": "relaxed structure and formation energy", "method": {"name": "r²SCAN", "program": "dft", "known_error": "On alloys and other crystals with few anions or none in our tests, it missed measured formation enthalpies by 0.05 eV per atom and volumes by 1.5% on average. Its competing phases and elements may have used any of our builds. Put on one zero, their energies agreed within 0.13 meV per atom in nine of ten, but about one magnetic run in fifty ended in another state."}, "notes": ["The values with spin–orbit coupling rest on a further run, with no atom moved. All the others leave it out.", "The hull is built from a list of measured and predicted phases of these elements, in the same method. Most of those were relaxed by a learned potential and then loosely by DFT, which in a few left the potential's cell as it was.", "In our tests the cohesive energies of 22 transition metals missed by 0.4 eV per atom on average, and a compound carries its elements' errors in proportion.", "The states at the Fermi level are averaged over about 0.1 eV.", "A label such as La1 counts that element's sites, in the structure's order.", "The formation energy is relative to double hcp La, fcc Pt and grey Sn.", "Our list of phases has no other structure of this formula, so none was compared.", "r²SCAN puts grey tin, the reference for Sn, about 0.1 eV per atom too far below white tin, the metal (against the real difference in Mehl et al., arXiv:2010.07168). So a metal's formation energy can be about 0.1 eV too high for each Sn atom, as our fit to measured intermetallics also finds, with a wide scatter. That changes its energy above the hull only where elemental Sn is a competing phase."], "caution": "Some of these results are doubtful; see the notes after them.", "structure": {"cell": {"a": 11.446, "b": 4.703, "c": 11.864, "beta": 120.52}, "sites": [["La", "4i", 0.0653, 0, 0.3742], ["La", "4i", 0.3257, 0, 0.8326], ["Pt", "4i", 0.3973, 0, 0.1686], ["Sn", "4i", 0.1063, 0, 0.9518], ["Sn", "4i", 0.3618, 0, 0.3831]], "relaxed_in": "r²SCAN", "before_relaxation": {"source": "a guess, made by putting other elements into a known structure and scaling its cell", "space_group": "C2/m", "cell": {"a": 11.916, "b": 4.61, "c": 11.745, "beta": 118.03}, "sites": [["La", "4i", 0.1085, 0, 0.4036], ["La", "4i", 0.2871, 0, 0.8553], ["Pt", "4i", 0.4505, 0, 0.1892], ["Sn", "4i", 0.037, 0, 0.9146], ["Sn", "4i", 0.3971, 0, 0.3881]]}}, "values": {"formation_energy_eV_per_atom": -1.047, "energy_above_hull_meV_per_atom": 16, "cohesive_energy_eV_per_atom": 5.06, "band_gap_eV": 0.0, "states_at_fermi_level_per_eV_per_atom": 0.62, "unenhanced_sommerfeld_coefficient_mJ_per_K2_per_mol_of_atoms": 1.45, "density_g_per_cm3": 8.58, "volume_Å3_per_atom": 27.51, "magnetic_order": "none", "formation_energy_with_spin_orbit_eV_per_atom": -1.041, "band_gap_with_spin_orbit_eV": 0.0, "states_at_fermi_level_with_spin_orbit_per_eV_per_atom": 0.61, "dimensions_of_bonding": 3, "is_polar": false, "nearest_neighbours_Å": {"Pt–Sn": 2.74, "La–Pt": 3.18}, "neighbours": {"La1": "2 Pt at 3.23 Å, 6 Sn at 3.33 to 3.48 Å and 4 La (1 at 3.86, 1 at 3.96 and 2 at 4.03 Å)", "La2": "4 Pt (1 at 3.18, 2 at 3.46 and 1 at 3.64 Å), 7 Sn at 3.26 to 3.64 Å and 4 La (1 at 3.86, 1 at 3.95 and 2 at 4.03 Å)", "Pt": "4 Sn (2 at 2.74, 1 at 2.77 and 1 at 3.00 Å) and 6 La at 3.18 to 3.64 Å", "Sn1": "3 Pt (2 at 2.74 and 1 at 3.00 Å), 1 Sn at 3.17 Å and 6 La at 3.26 to 3.64 Å", "Sn2": "1 Pt at 2.77 Å, 1 Sn at 2.97 Å (Pt–Sn–Sn 106°) and 7 La at 3.33 to 3.48 Å"}, "lowest_mixture_of_other_formulas": [{"formula": "LaPtSn", "space_group": "P-62m", "share_of_atoms": 0.6, "formation_energy_eV_per_atom": -1.159, "structure_is_from": "the Materials Project"}, {"formula": "LaSn", "space_group": "Cmcm", "share_of_atoms": 0.4, "formation_energy_eV_per_atom": -0.919, "structure_is_from": "the Materials Project"}], "energy_above_that_mixture_meV_per_atom": 16}, "notes_on_the_results": {"notes": ["DFT reaches this structure both by itself and after a learned potential has taken the relaxation's first steps. No distortion of lower symmetry was looked for, except any that an order of spins or orbitals brings, so the crystal may be unstable against one.", "The crystal's relaxation moved far from the starting structure.", "The relaxed crystal is itself among the listed phases, one from Alexandria.", "No lower state came from starting with parallel or opposed spins."]}, "run_times": {"relaxation_and_ground_state": ["The learned potential PET-MAD, first guess at the structure, which DFT may not use (10 atoms): 13 s on 4 vCPUs (Intel Xeon).", "r²SCAN single point, 5 runs (10 atoms): from 15 s (128 k-points, light settings) to 37 s (40 k-points, spin-polarised) on 4 vCPUs, summing to 1.8 min.", "r²SCAN single point, 9 runs: from 7 s (10 atoms, 128 k-points, spin-polarised, light settings) to 29 s (20 atoms, 64 k-points, spin-polarised, light settings) on 16 vCPUs, summing to 2.7 min.", "r²SCAN relaxation, 3 runs (10 atoms): from 10 s (64 k-points, 7 steps) to 38 s (128 k-points, 13 steps) on 16 vCPUs, summing to 68 s.", "r²SCAN single point with band energies (10 atoms, 196 k-points, bands at 298 k-points): 32 s on 16 vCPUs (AMD EPYC).", "r²SCAN single point with density of states (10 atoms, 100 k-points, 800-point k-mesh for the density of states): 17 s on 16 vCPUs (Intel Xeon).", "r²SCAN+SOC single point with density of states (10 atoms, 100 k-points, 800-point k-mesh for the density of states): 50 s on 16 vCPUs (AMD EPYC).", "Together these used 96 vCPU-minutes."]}}